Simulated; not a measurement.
{"formula": "ScFePH", "space_group": "P4/nmm", "property": "magnetic ground state among collinear orders", "method": {"name": "r²SCAN", "program": "dft", "known_error": "On metals of V to Ni other than oxides and halides in our tests, it told rightly whether a magnet has a net moment or is an antiferromagnet in 82 of 96, made strong magnets' net moments 14% too large on average, and gave moments to 13 of 22 that have no magnetic order. Its competing phases and elements may have used any of our builds. Put on one zero, their energies agreed within 0.13 meV per atom in nine of ten, but about one magnetic run in fifty ended in another state."}, "notes": ["The moments are spins alone, and a site's is that within a sphere whose radius is about 0.4 of its atom's shortest bond.", "Plain r²SCAN's moments in the antiferromagnetic metals that we tested were about right where the measured ones are large, but 1 to 2 μB too high where those are about 2 μB or less. Plain r²SCAN also gives moments, small or large, to many metals that have no magnetic order.", "In square sheets of Fe in tetrahedra, r²SCAN gives moments that are too large, and often a gap. Real crystals with such sheets are mostly metals, with smaller moments or, as in FeSe and LiFeAs, no magnetic order."], "caution": "Some of these results are doubtful; see the notes after them.", "values": {"magnetic_order": "antiferromagnetic", "kind_of_order_is_decided_in_this_method": false, "net_moment_μB_per_formula_unit": 0.0, "site_moments_μB": {"Sc": [0.05, -0.05], "Fe": [2.72, -2.72], "P": [0.04, -0.04]}, "list_of_orders": [{"order": "the ground state's order (spins opposed in none of the Fe–Fe pairs at 2.50 Å and all at 7.75 Å)", "energy_meV_per_magnetic_atom": -0.1}, {"order": "parallel spins", "energy_meV_per_magnetic_atom": 0}, {"order": "spins opposed in half of the Fe–Fe pairs at 2.50 Å and all at 7.75 Å", "energy_meV_per_magnetic_atom": 227}, {"order": "spins opposed in half of the Fe–Fe pairs at 2.50 Å and none at 7.75 Å", "energy_meV_per_magnetic_atom": 278}, {"order": "spins opposed in all of the Fe–Fe pairs at 2.50 Å and all at 7.75 Å", "energy_meV_per_magnetic_atom": 465}]}, "structure": {"origin_choice": 2, "cell": {"a": 3.541, "c": 7.696}, "sites": [["Sc", "2c", 0.25, 0.25, 0.3407], ["Fe", "2a", 0.75, 0.25, 0], ["P", "2c", 0.25, 0.25, 0.7944], ["H", "2b", 0.75, 0.25, 0.5]], "relaxed_in": "r²SCAN", "starting_structure": "a calculated one from the Alexandria database"}, "ground_state": {"method": "r²SCAN", "program": "dft", "energy_above_hull_meV_per_atom": 0}, "notes_on_the_results": {"notes": ["By their coarse meshes of k-points, the list's energies can be several meV off.", "The magnetic order is undecided, since the lowest states are too close to rank with confidence. One of them has a net moment of 2.9 μB per formula unit, and the values are for another. Spins are parallel out to 7.51 Å, and opposed in all of the Fe–Fe pairs at 7.70 Å and in none at 7.92 Å. The spins form alternating (001) layers, 7.7 Å apart.", "This is the lowest state found from 25 collinear starts. The list's distances and energies, per Fe, are from rougher runs with fewer k-points, on one structure close to the final one. With the two compared states relaxed and with the full k-points, this state lies 2.9 meV per Fe below parallel spins. The list leaves out further states, from +491 up."]}}